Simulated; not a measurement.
{"what": "Modifying a surface, as before an etch: H replaced by F, on Ge(100)-(2×1), with one H on each dimer atom", "coverage": "2 exchanges in the cell, which is 1.6 per nm², or 1/4 for each (1×1) cell of the unreconstructed face", "series": "The coverage changes, through 1, 2, 4, 6 and 8 in the cell.", "method": "Plane-wave PAW DFT in our DFT code, with a smooth cutoff centred on 570 eV, a Γ-centred 3×3 mesh, a dipole correction, and Gaussian smearing of 0.02 eV, extrapolated to zero. Slabs and gases were relaxed in r²SCAN+rVV10. RPBE, rev-vdW-DF2 and HSE06 are single points on the r²SCAN+rVV10 structures and lattice, and of those only rev-vdW-DF2 has dispersion. The cell keeps the untreated lattice, so a modified layer can be strained. Energies have no zero-point, thermal or spin–orbit terms, and none is a barrier. Each slab's energy had a search for lower electronic states, spin-polarised ones included (a lighter one in HSE06). Each gas is the lowest of a few shapes, in each functional's own lowest spin, which needn't be the measured ground state.", "starting_surface": "Ge₅₆H₂₄, over 128.0 Å². The slab was cut from the bulk crystal, with 7 atomic layers and an H-capped back. The lowest 2 layers and their H are held.", "search": "Basin hopping with short anneals, on the learned potentials PET-MAD-XS and PET-MAD-S (1.6), which have no spin, tried 7,260 structures, with the added atoms on the surface, in its bonds and beneath it. The lowest structures on like materials and with other added elements were also tried here, first on a learned potential. The surface's own atoms could move, but none was added or lost beyond the exchange, which fixes only the net composition. A structure didn't count if a molecule had come off (but for a hydride that hydrogen bonds hold), if two like added atoms had bonded, if one lay among the held atoms, or if it stood over 6 Å above the starting top. DFT calculated 8 of them and relaxed 6, with PET-MAD-S choosing the optimiser's steps. The lowest in this cell needn't be the real surface's form, nor one that it can reach.", "known_errors": "This kind's check against measurements passed for structures, and missed for energies and levels. In r²SCAN+rVV10, 25 bond lengths of adatoms on metals, Si and Ge were off by a mean 1.3% (0.03 Å), and the commonest site was right in all 30 layers, though for I on Ni(100) the lowest structure was a rebuilt one, and not the measured overlayer. It overbound H, O, Cl and I on metals by a mean 12% of the bond to the free atom (0.41 eV in 14 cases, against a mark of 8%), and by 28% in the four with a halogen. On those 14, rev-vdW-DF2 erred by 12% and RPBE by 5%. They take the lowest calculated coverage, which can be below the measured one. In r²SCAN+rVV10, eight changes of a work function, ionisation energy or electron affinity were off by a mean 38% (0.51 eV, against a mark of 25%), and 11 of 12 measured signs were right. The largest error was 87% (2.6 eV), for O on diamond, where the search found a rebuilt layer that the real surface needn't have. No binding energy was checked on a semiconductor. Against nine measured enthalpies of reactions among main-group gases, the bare electronic energies were off by a mean 2% (0.16 eV) in r²SCAN+rVV10, 8% in RPBE, 5% in rev-vdW-DF2 and 2% in HSE06. Against four of tungsten's fluorides, which also lack spin–orbit coupling, r²SCAN+rVV10 overbound by a mean 7% (0.9 eV). Removal energies haven't been checked against measurements, and aren't etch rates. They can jump by several eV between coverages, with how well the hole heals. Of about 1,600 whose remaining atoms another calculation also reached, a fifth were over 10% lower with the rest in its lowest known form. RPBE's removal energies can be far below the others'. In one test each on Si, TiN and HfO₂, relaxing the slabs in RPBE at its own volume raised them by 1, 5 and 19% (up to 0.65 eV), which closed under a fifth of that difference. A second search, twice as hard and from another seed, ended over 0.05 eV a cell above or below the first in 3 of 78 plain overlayers, and in 33 of 76 rebuilt layers. Those 33 differed by a median 3% of the mean reaction energy (0.04 eV), and four by over 10%. On the same structures and one k-point, VASP differed from our DFT code by a mean 0.7% in both 173 reaction energies (0.01 eV) and 100 removal energies (0.03 eV).", "lowest_structure_in_r²SCAN+rVV10": "The added atoms lie on the surface, and break none of its back bonds.", "reaction_energies_eV (negative is downhill)": [{"reaction": "H(surface) + HF(g) → F(surface) + H₂(g)", "mean_from_the_starting_surface": {"r²SCAN+rVV10": -0.39, "RPBE": -0.29, "rev-vdW-DF2": -0.39, "HSE06": -0.2}, "methods_on_its_sign": "they agree", "mean_from_1_to_2_in_the_cell": {"r²SCAN+rVV10": -0.38, "RPBE": -0.31, "rev-vdW-DF2": -0.4, "HSE06": -0.19}}, {"reaction": "H(surface) + 1/2 F₂(g) → F(surface) + 1/2 H₂(g)", "mean_from_the_starting_surface": {"r²SCAN+rVV10": -3.2, "RPBE": -2.99, "rev-vdW-DF2": -3.1, "HSE06": -3.11}, "methods_on_its_sign": "they agree"}], "taking_off_an_atom": {"about": "The energy to take one atom of the surface into the gas, alone or with ligands from within 5 Å. PET-MAD-S ranked up to 12 unlike atoms that have enough within that reach, mostly with only their own and the nearest others, and DFT relaxed what the easiest of those left behind. That had no further search, so each value is an upper bound on its reaction's energy in this cell. A lone atom was taken from a modified site. Bonds and moves are net changes, since a like atom can drop into the hole. Only these products were tried.", "from_this_surface": [{"leaves_as": "GeF(g)", "its_unpaired_electrons_in_r²SCAN+rVV10": 1, "energy_eV": {"r²SCAN+rVV10": 5.01, "RPBE": 3.69, "rev-vdW-DF2": 4.25, "HSE06": 4.83}, "methods_on_the_sign": "they agree", "bonds_cut": {"Ge–Ge": 3}, "its_ligands": "It had 1 of its 1 ligand already.", "atoms_tried": 4, "largest_move_of_the_rest_Å": 1.51}, {"leaves_as": "GeF₂(g)", "its_unpaired_electrons_in_r²SCAN+rVV10": 0, "energy_eV": {"r²SCAN+rVV10": 4.08, "RPBE": 2.76, "rev-vdW-DF2": 3.29, "HSE06": 3.85}, "methods_on_the_sign": "they agree", "bonds_cut": {"Ge–Ge": 3, "Ge–H": 1, "Ge–F": 2}, "net_bonds_gained_by_the_rest": {"Ge–H": 1}, "its_ligands": "It had none of its 2 ligands, and took 2 from other atoms.", "atoms_tried": 1, "largest_move_of_the_rest_Å": 2.01, "with_the_rest_in_its_lowest_known_form": {"about": "Another calculation reached a lower structure of the remaining atoms, by taking GeI₂ off the surface with H replaced by I (2 in the cell). Getting there from this one may take several hops, which weren't calculated.", "energy_eV": {"r²SCAN+rVV10": 3.45, "RPBE": 2.01, "rev-vdW-DF2": 2.47, "HSE06": 3.17}}}], "from_the_starting_surface": [{"leaves_as": "GeH(g)", "its_unpaired_electrons_in_r²SCAN+rVV10": 1, "energy_eV": {"r²SCAN+rVV10": 5.78, "RPBE": 4.53, "rev-vdW-DF2": 5.07, "HSE06": 5.62}, "methods_on_the_sign": "they agree", "bonds_cut": {"Ge–Ge": 3}, "its_ligands": "It had 1 of its 1 ligand already.", "atoms_tried": 3, "largest_move_of_the_rest_Å": 1.47, "with_the_rest_in_its_lowest_known_form": {"about": "Another calculation reached a lower structure of the remaining atoms, by taking GeI off the surface with H replaced by I (1 in the cell). Getting there from this one may take several hops, which weren't calculated.", "energy_eV": {"r²SCAN+rVV10": 5.58, "RPBE": 4.3, "rev-vdW-DF2": 4.84, "HSE06": 5.41}}}]}, "the_modified_layer": {"about": "All in r²SCAN+rVV10, as means over each group. For the surface's own atoms, two numbers are the values before and after the modification. Bonds are judged by distance. A back bond joins two of the starting surface's atoms, other than H and terminal groups, and counts as broken once it's 25% longer or another atom has gone into it. ICOHP (more negative for a stronger covalent bond, and not a bond energy) and the bond order ICOBI come from our DFT code's own, still provisional projection, and compare only between bonds of the same elements. Bader's charges are left out where their basins are in doubt. Löwdin's depend on the projection, and show only trends.", "added_atoms": [{"atoms": "2 F, bonded to 1 Ge", "height_over_those_Å": 1.65, "Bader_charge_e": -0.72, "Löwdin_charge_e": -0.48, "F–Ge": {"length_Å": 1.759, "ICOHP_eV": -6.69, "ICOBI": 0.66}}], "lowest_and_highest_added_atom_over_the_starting_top_Å": [0.12, 0.12], "mean_distance_to_the_nearest_like_added_atom_Å": {"F": 8.0}, "the_surface's_atoms": [{"atoms": "2 Ge, bonded to 1 F of the added atoms", "rise_Å": -0.09, "Bader_charge_e": [0.31, 0.66], "change_of_Löwdin_charge_e": 0.49, "back_bonds_an_atom": {"before": 3.0, "kept": 3.0}, "kept_back_bonds": {"to": "Ge", "length_Å": [2.463, 2.467], "ICOHP_eV": [-5.08, -5.14], "ICOBI": [0.9, 0.858]}}], "broken_back_bonds_in_the_cell": 0}, "levels_eV": {"about": "The edges are the highest filled and lowest empty levels on the mesh, from the vacuum over the top face. The whole slab's are often states of its untreated back, so the upper half's take only levels with a third or more of their weight above about the starting slab's middle, and can jump by 1 eV or more as a level crosses that share. They are a thin slab's, which may be surface states, and aren't the bulk's ionisation energy or electron affinity.", "edges": {"r²SCAN+rVV10": {"before": {"whole_slab": [-4.92, -3.54], "upper_half": [-4.92, -3.54]}, "after": {"whole_slab": [-5.5, -4.1], "upper_half": [-5.5, -4.11]}}, "HSE06": {"before": {"whole_slab": [-5.09, -3.35], "upper_half": [-5.09, -3.35]}, "after": {"whole_slab": [-5.7, -3.93], "upper_half": [-5.7, -3.93]}}}, "rise_of_the_vacuum_level_over_the_held_atoms'_potential": {"r²SCAN+rVV10": 0.59, "RPBE": 0.56, "rev-vdW-DF2": 0.57, "HSE06": 0.62}}, "other_structures": {"others_that_r²SCAN+rVV10_relaxed_to_within_0.01_to_0.2_eV_a_cell": 1}, "structure": {"about": "Relaxed in r²SCAN+rVV10, in Cartesian Å, and without its 56 deepest atoms.", "cell": [[11.313, 0.0, 0.0], [0.0, 11.313, 0.0], [0.0, 0.0, 30.0]], "added": ["F 8.61 8.36 12.83", "F 2.95 2.71 12.83"], "others": ["H 5.50 0.16 12.72", "H 11.16 5.81 12.72", "H 0.15 11.16 12.71", "H 5.81 5.51 12.71", "H 8.34 2.97 12.70", "H 2.69 8.63 12.70", "Ge 0.54 10.77 11.28", "Ge 6.20 5.12 11.28", "Ge 7.96 3.35 11.27", "Ge 2.31 9.01 11.27", "Ge 5.16 0.50 11.26", "Ge 10.82 6.16 11.26", "Ge 9.05 7.93 11.18", "Ge 3.39 2.27 11.18", "Ge 4.16 9.97 10.00", "Ge 9.82 4.32 10.00", "Ge 7.00 1.50 10.00", "Ge 1.34 7.15 10.00", "Ge 7.13 6.97 9.99", "Ge 1.47 1.32 9.99", "Ge 10.00 9.84 9.99", "Ge 4.34 4.19 9.99"]}, "beyond_DFT": {"method": "The RPA is exact exchange and the random-phase approximation's correlation on PBEsol's orbitals, in our DFT code, as single points without spin on the r²SCAN+rVV10 structures, and rSE adds renormalised single excitations. The slabs have one shifted k-point, or 2×2 where that needed a large correction, and 10 Å or more of vacuum, and the response a cutoff of 200 eV, with our DFT code's own corrections for the mesh and that cutoff. A 2×2 mesh moved three such energies by at most 2%, and six with large corrections by 1 to 22% (about 0.02 eV at most). 400 eV moved three on Si(100) by about 1%. These values haven't been checked against measurements.", "k_mesh": "1×1", "reaction": "H(surface) + HF(g) → F(surface) + H₂(g)", "mean_from_the_starting_surface_eV": {"RPA": -0.34, "RPA+rSE": -0.59}}, "run_times": ["r²SCAN+rVV10 relaxation of the starting surface in our DFT code, with other functionals' single points (80 atoms): 1,788 s on 16 vCPUs (Intel Xeon).", "r²SCAN+rVV10 relaxations of a gas in our DFT code, with other functionals' single points, 6 runs (2 to 3 atoms): 29 to 1,851 s each on 8 vCPUs (AMD EPYC).", "relaxations with the treatment undone, on the learned potential PET-MAD-S (1.6): 65 s on 16 vCPUs (Intel Xeon).", "r²SCAN+rVV10 relaxations of the surfaces that products leave behind, in our DFT code, with other functionals' single points, 2 runs (78 atoms): 7,462 to 8,204 s each on 16 vCPUs (Intel Xeon).", "HSE06 single points in our DFT code, from r²SCAN+rVV10's states, 2 runs (80 atoms): 100 to 123 s each on one H100.", "a look for atoms to remove, on the learned potential PET-MAD-S (1.6), 2 runs: 27 to 40 s each on 16 vCPUs (Intel Xeon).", "basin hopping on the learned potentials PET-MAD-XS and PET-MAD-S (1.6), 2 runs (80 atoms): 737 to 820 s each on 16 vCPUs (AMD EPYC, Intel Xeon).", "r²SCAN+rVV10 relaxations of a coverage's candidates in our DFT code, with other functionals' single points (80 atoms): 2,416 s on 16 vCPUs (AMD EPYC).", "relaxations with a learned potential, and not DFT, 3 runs (80 atoms): 1 s each on one shared H100.", "the RPA on PBEsol's orbitals, in our DFT code, 3 runs (2 to 80 atoms): 11 to 59 s each on one H100.", "the RPA on PBEsol's orbitals, in our DFT code (2 atoms): 10 s on one H200."]}